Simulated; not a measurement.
{"film": "amorphous InGaZnO₄ (cooled at 270 K/ps)", "defect": "a proton", "series": "Protons in whole cells of amorphous In–Ga–Zn oxides, from film to film", "method": "Plane-wave PAW DFT in our DFT code, at the one k-point (¼, ¼, ¼) and at the film's own fixed lattice. r²SCAN found the structures, with the middle of a smooth cutoff at 330 eV in the searches and then at 540 eV. HSE06, DD-PBE0 and HISS are single points at those structures, at 510 eV. DD-PBE0 has 1/ε∞ = 0.279 of exact exchange, by the film's calculated ε∞, and HISS is a double range-separated hybrid. An even number of electrons was relaxed without spin, and then tested for a lower magnetic state in r²SCAN, but not in the hybrids. \"HSE06, relaxed\" has each structure converged again in HSE06. The search alone was at the k-point (½, ½, ½). A site is named by the metals about its O in the perfect film. The proton was relaxed from three starts on every O, and from more on the lower ones, with no anneal of the film. The hydride was relaxed in holes throughout the cell, and again about the lowest. A minimum or a hop wasn't kept if its atoms that move over 0.5 Å are 20 or more, and form a chain across the cell, and so join their own images. A glass can relax for good when it's disturbed. So at low or limiting minima the defect was undone and the film relaxed, and any gain of over 0.05 eV was added back there, and at each minimum that is nearer to that film than to the first. That test can miss a gain, so a low site may still owe some of its depth to one. It can also find a gain that a form hadn't taken, which puts that form too high. H⁻ was also searched at a few single sites of the same cell, at (¼, ¼, ¼) and with its hops. The lowest of those forms count too where, after tests for a chain and for a gain, they lie clearly under the others in r²SCAN or in a hybrid's single point. At −1, H was also searched throughout the cell as a hydroxyl beside two electrons that metals trap, mostly by drawing two metals together as the O between them made way. That search was at (¼, ¼, ¼), and passed over any form whose undoing left the glass itself lower. Each such form has its own correction for images. It had no hops, so how fast it arises is unknown. Hops between those minima were then tried in rounds, the likeliest to carry the flow first, by nudged elastic bands or from guessed saddles, and each saddle was converged and relaxed down both sides. It gets the lesser of their gains, and lies no lower than either. A converged elastic band also joins its own ends, at its top, and a low one that failed to was run longer, with twice the images. A band can step over a narrow saddle or a gain, or pass through a minimum or a hop that spans the cell, and so may join its ends too low. The search paired only minima whose O lie within 3.5 Å in the perfect film, and tried at most two hops between two O. But the film can shift two O together, so a last stage also allowed pairs whose O lie further apart, and any hop that was guessed to be low. It tried those that were likely to lower the way across, in up to six rounds. The long-range barrier is the top of the lowest way that was found from a site to its own periodic image, over the cell's lowest site, without the zero-point energy. The diffusivity D is that of one defect in equilibrium on the whole periodic network, as the mean of three axes. The search aims at the lowest way in any direction, so D is often that of one channel, which repeats from cell to cell. Rates are from harmonic transition-state theory with quantum modes and no thermal expansion, times Skodje and Truhlar's tunnelling factor for a parabolic barrier. A prefactor is one saddle's rate divided by exp(−barrier/kT), so it includes the zero-point energy, which the barrier leaves out. Every method's rate has r²SCAN's prefactor, in which any other mode within 15 cm⁻¹ of zero counts as 15. The modes are the whole cell's, at the search's settings. A site's share of the time includes its vibrations' free energy, and a rate from the lowest site counts only for that site's share. Only the sites and saddles that matter most were converged at 540 eV, and have their own hybrids and modes. The rest keep the search's energies, moved as those moved on average, though a hybrid can reorder them by a few tenths of an eV. A linear fit of ours, of the hybrids' energies to interatomic distances, then picked any further minima of charge +1 that a hybrid might put under the lowest, and up to three of those were converged too. One was passed over if it lay in another relaxed film, or if its own or a neighbour's undoing showed a gain in r²SCAN, or by that fit one of over half its depth in a hybrid. No value is the fit's. It also picked saddles to converge, where their assumed heights made a hybrid's way across seem too low or too high. A step's free energy is never taken as lower than that of either end. Where unconverged minima more than halved D in that way, the weightiest were converged too. A missed hop would make D too low, and a missed deeper site too high. A real film also has rarer and deeper sites than one cell, and other defects that trap, so fewer defects should move more slowly there. A formation energy has the Fermi level at the same method's conduction edge, with the atoms at rest, counts O from ½O₂ and H from ½H₂, and has Kumagai and Oba's correction for a charge's images, as the mean over the cell's converged structures at that charge. The level is the Fermi level at which the lowest forms that were found at the two charges tie, wherever they lie in the cell. It's counted from that edge, so one in the gap is negative. D at the edge is for the Fermi level at the conduction edge, if the proton freely becomes the cell's lowest hydride or, where that was searched, its lowest hydroxyl beside two trapped electrons, which are assumed not to move. It counts H's own three modes in each. A hydride can in fact hop, which may raise it by several decades where the (+1/−1) level is in the gap, while a lower form at −1 would lower it. In, Ga and Zn count as bonded to O within 2.65, 2.35 and 2.5 Å, and to H within 2.45, 2.2 and 2.25. A bond to O is broken or made if it passes that by 0.15 Å on both sides.", "film's_making": "The film is modelled by 8 cubic, periodic and stoichiometric cells of 168 atoms, with no surface and no hydrogen of their own. A learned potential cooled each from a melt, at 270 K/ps from 1,900 to 700 K, at no pressure. r²SCAN relaxed the cells to zero pressure, though a cube keeps a shear stress of about 1 GPa, and aged them: it put a vacancy (neutral, and +2) or a proton at each O, or a hydride beside each metal atom, relaxed, undid that and relaxed again, and kept any form that was over 0.04 eV lower with no O–O or metal–metal bond. A wider search can still find lower ones. A sputtered or ALD film isn't made so, and its structure may differ.", "known_errors": "In six cells of different compositions, r²SCAN's search went on with more starts at every O and about 70% more hops, but within its limits on which minima it pairs. That moved the barrier by at most 0.04 eV (3%), and D at 300 °C by at most 0.4 of a decade. An anneal by a learned potential, of 32 ps at up to 900 K, then led to a deeper site in two, by 0.12 and 0.18 eV (9 and 15% of the barrier, and about a decade in D), or in all six, by up to 0.5, if changes that span the cell count. In 14 cells the lowest site and the two weightiest saddles were converged again in a cell eight times as large, in r²SCAN at the lower cutoff and with no new search. The heights of 27 saddles moved by 0.12 eV (root mean square; 9% of the mean barrier), and by up to 0.3, while 1 didn't converge. None of those cells was of lowered density. Some of a site's depth in a hybrid may be a gain of the film's that r²SCAN lacks. The remaining tests were of single hops in such films. At the full cutoff and with opposite finite differences, 12 hops' r²SCAN prefactors moved by 0.08 of a decade (root mean square; 20%), but the harmonic approximation itself wasn't tested. At the same structures, 31 r²SCAN barriers differed in VASP by 0.05 eV (root mean square; 6%). Against the RPA at the same structures, 36 barriers of defects with H were on average 12% lower in r²SCAN, and 7 to 8% in HSE06 and DD-PBE0, while HISS's scattered by 12%. For 24 of bare vacancies, the root mean square difference was 5% in HSE06 and DD-PBE0, 10% in r²SCAN and 14% in HISS.", "lab_check": "For H⁺ in crystalline In₂O₃, HSE06's diffusivity at 450 °C was 6 times the measured one, within our bar of 30 times, but its activation energy was 44% (0.21 eV) too high, which misses our bar of 25%. In amorphous InGaZnO₄, HSE06's diffusivity (a geometric mean of eight cells) was off from four measured ones by a factor of 12 (from the logarithms' root mean square), within the bar of 30, being about 12 times too low at 100 °C and 19 times too high at 400. Its activation energy was 54% (0.44 eV) over the slope through those four, which misses the bar of 25%, and the other methods' were 46 to 68% over. The search was widened after the first comparison, in which HSE06 had a factor of 14 and 61%. The four are from one study, by way of a later paper's figure, of films rich in H whose ratio we took to be 1:1:1, and don't lie on one line: deuterium's slope up to 200 °C is 0.89 eV, and H's from 300 °C is 1.29. In crystalline ZnO, where we set no bar as measured slopes disagree, HSE06's diffusivity at 300 °C was about 85 times two measured ones, which traps may lower. Models of films' anneals and transistors' drift that were built on like calculations have missed their tests against measurements.", "cell": {"name": "cell 5", "atoms": "In24 Ga24 Zn24 O96", "side_Å": 12.91, "film's_density_g/cm³": 5.75, "defects_per_cm³": "5e+20"}, "search": "432 relaxations and 400 tried hops (40 of them in the last stage) gave 422 minima and 305 saddles that were kept. Of those, 7 sites and 18 tops were converged at 540 eV and kept, which in r²SCAN at 300 °C have 93% of the defect's time and 58% of the resistance. The main ones are given.", "lowest_sites": [{"site": "O 105 (In2Zn)", "hydrogen": [{"nearest_O_Å": 0.985, "next_O_Å": 1.84, "between_those_O_Å": 2.76, "nearest_O's_metals": "Zn at 2.02 Å (4 O), In at 2.17 Å (5 O), In at 2.41 Å (6 O)", "Bader_charge_e": 0.6}], "film's_change": {"furthest_move": "In by 0.63 Å", "move_over_0.5_Å": "1 In", "bonds_made": "2 In–O"}, "over_the_lowest_eV": {"r²SCAN": 0.0, "HSE06": 0.01, "DD-PBE0": 0.04, "HISS": 0.17, "HSE06, relaxed": 0.01}, "share_of_the_defect's_time_in_r²SCAN": {"100 °C": "51%", "400 °C": "18%"}}, {"site": "O 160 (InGaZn2)", "hydrogen": [{"nearest_O_Å": 1.031, "next_O_Å": 1.49, "between_those_O_Å": 2.51, "nearest_O's_metals": "Ga at 1.96 Å (5 O), Zn at 2.03 Å (5 O), Zn at 2.04 Å (4 O)", "Bader_charge_e": 0.62}], "film's_change": {"furthest_move": "In by 0.98 Å", "move_over_0.5_Å": "2 In, 3 O, 1 Zn and 1 Ga", "bonds_broken": "2 In–O, 2 Ga–O and 1 Zn–O", "bonds_made": "1 In–O and 1 Zn–O"}, "over_the_lowest_eV": {"r²SCAN": 0.06, "HSE06": 0.0, "DD-PBE0": 0.0, "HISS": 0.0, "HSE06, relaxed": 0.0}, "share_of_the_defect's_time_in_r²SCAN": {"100 °C": "1%", "400 °C": "1%"}}, {"site": "O 132 (InZn3)", "hydrogen": [{"nearest_O_Å": 0.977, "next_O_Å": 1.92, "between_those_O_Å": 2.89, "nearest_O's_metals": "Zn at 2.09 Å (4 O), In at 2.28 Å (6 O), In at 2.51 Å (6 O)", "Bader_charge_e": 0.59}], "film's_change": {"furthest_move": "Zn by 1.42 Å", "move_over_0.5_Å": "3 Zn, 1 In and 1 O", "bonds_broken": "1 Ga–O and 4 Zn–O", "bonds_made": "1 In–O and 2 Zn–O"}, "over_the_lowest_eV": {"r²SCAN": 0.12, "HSE06": 0.24, "DD-PBE0": 0.28, "HISS": 0.41, "HSE06, relaxed": 0.23}, "share_of_the_defect's_time_in_r²SCAN": {"100 °C": "26%", "400 °C": "51%"}}], "lowest_way_across_in_r²SCAN": {"steps": 15, "sites": "O 83 (GaZn2), O 105 (In2Zn), O 88 (InGaZn), O 106 (In2Zn), O 153 (In2Zn), O 115 (InGaZn2), O 83 (GaZn2)"}, "limiting_steps": [{"step": "the proton moves to another O", "top": "a saddle", "sites": ["InGa2", "InZn3"], "H_moves_Å": 2.44, "film's_change": {"furthest_move": "Zn by 1.02 Å", "move_over_0.5_Å": "2 Zn, 2 O and 1 In", "bonds_broken": "1 In–O and 3 Zn–O", "bonds_made": "1 In–O and 2 Zn–O"}, "hydrogen": [{"nearest_O_Å": 1.194, "next_O_Å": 1.27, "between_those_O_Å": 2.45, "nearest_O's_metals": "Zn at 2.03 Å (4 O), Zn at 2.04 Å (4 O), In at 2.09 Å (5 O)", "Bader_charge_e": 0.61}], "atoms_within_3.5_Å_of_the_moving_H_xyz": "H 0.00 0.00 0.00; O -0.93 -0.45 -0.60; O 1.05 0.62 0.38; In 0.02 0.42 -2.25; Zn -2.39 0.96 -0.40; Zn 0.68 -1.59 1.99; O -1.06 2.10 -1.47; Zn -1.38 -2.43 -0.57; O 0.24 -2.82 0.42; Ga 2.38 1.66 -0.50; Ga 1.30 1.53 2.16; Ga -0.22 3.12 -0.17; O 0.82 0.04 3.09; O -0.20 2.71 1.70; O 1.91 1.21 -2.33", "imaginary_wavenumber_cm⁻¹": 954, "over_the_lowest_site_eV": {"r²SCAN": 1.1, "HSE06": 1.0, "DD-PBE0": 1.03, "HISS": 1.15, "HSE06, relaxed": 1.01}, "prefactor_from_r²SCAN's_lowest_site_THz": {"100 °C": 55.0, "200 °C": 25.0, "300 °C": 15.0, "400 °C": 11.0}, "share_of_the_network's_resistance_in_r²SCAN": {"100 °C": "23%", "400 °C": "6%"}, "sets_the_barrier_in": ["DD-PBE0", "HISS"]}, {"step": "the proton moves to another O", "top": "a saddle", "sites": ["In2Zn2", "In2GaZn"], "H_moves_Å": 1.49, "film's_change": {"furthest_move": "O by 0.75 Å", "move_over_0.5_Å": "1 O"}, "hydrogen": [{"nearest_O_Å": 1.229, "next_O_Å": 1.24, "between_those_O_Å": 2.35, "nearest_O's_metals": "Zn at 1.96 Å (4 O), In at 2.16 Å (6 O), In at 2.25 Å (6 O)", "Bader_charge_e": 0.58}], "atoms_within_3.5_Å_of_the_moving_H_xyz": "H 0.00 0.00 0.00; O 0.85 -0.24 0.86; O -0.20 0.57 -1.08; In 0.99 1.94 0.35; In 1.81 -0.84 -0.98; Ga -1.02 -0.64 -2.17; O 0.16 -2.11 -1.67; Zn 0.40 -1.74 2.04; O -1.35 -2.02 1.33; O 2.80 1.09 -0.68; O -0.79 2.64 1.44; Zn -1.52 -2.78 -0.42; O -2.48 -1.58 -1.58", "imaginary_wavenumber_cm⁻¹": 1146, "over_the_lowest_site_eV": {"r²SCAN": 1.17, "HSE06": 1.16, "DD-PBE0": 1.2, "HISS": 1.34, "HSE06, relaxed": 1.16}, "prefactor_from_r²SCAN's_lowest_site_THz": {"100 °C": 1000.0, "200 °C": 400.0, "300 °C": 240.0, "400 °C": 170.0}, "share_of_the_network's_resistance_in_r²SCAN": {"100 °C": "18%", "400 °C": "14%"}}, {"step": "the proton moves to another O", "top": "a saddle", "sites": ["GaZn2", "InGaZn2"], "H_moves_Å": 2.04, "film's_change": {"furthest_move": "Zn by 1.48 Å", "move_over_0.5_Å": "2 Zn, 1 In and 1 O", "bonds_broken": "1 In–O, 1 Ga–O and 4 Zn–O", "bonds_made": "2 Zn–O"}, "hydrogen": [{"nearest_O_Å": 1.133, "next_O_Å": 1.29, "between_those_O_Å": 2.41, "nearest_O's_metals": "Ga at 1.89 Å (5 O), Zn at 1.96 Å (4 O), Zn at 2.17 Å (5 O), Zn at 2.49 Å (5 O)", "Bader_charge_e": 0.61}], "atoms_within_3.5_Å_of_the_moving_H_xyz": "H 0.00 0.00 0.00; O 0.32 1.06 -0.23; O -0.17 -1.28 0.04; Zn 0.07 0.30 -2.02; Ga 0.11 -1.26 1.88; Ga -1.26 2.08 -0.09; Zn 2.69 0.30 -0.38; Zn 1.19 1.92 1.56; O 1.13 0.11 2.54; O -2.64 0.99 0.55; O -1.62 1.47 -1.98; Zn -1.52 -2.65 -0.09; O -0.76 2.41 1.84; O 2.17 0.20 -2.25; O -0.35 -1.13 -3.20; O 2.81 1.90 0.59; O 3.11 -1.35 0.64; O -1.39 -2.10 2.43", "imaginary_wavenumber_cm⁻¹": 293, "over_the_lowest_site_eV": {"r²SCAN": 1.15, "HSE06": 1.12, "DD-PBE0": 1.14, "HISS": 1.27, "HSE06, relaxed": 1.12}, "prefactor_from_r²SCAN's_lowest_site_THz": {"100 °C": 430.0, "200 °C": 250.0, "300 °C": 170.0, "400 °C": 130.0}, "share_of_the_network's_resistance_in_r²SCAN": {"100 °C": "17%", "400 °C": "13%"}}, {"step": "the proton moves to another O, with its O–H bond whole at the top", "top": "a saddle", "sites": ["InGaZn2", "GaZn2"], "H_moves_Å": 2.1, "film's_change": {"furthest_move": "Zn by 1.52 Å", "move_over_0.5_Å": "2 Zn and 2 O", "bonds_broken": "3 Zn–O", "bonds_made": "3 Ga–O and 4 Zn–O"}, "hydrogen": [{"nearest_O_Å": 1.008, "next_O_Å": 1.58, "between_those_O_Å": 2.54, "nearest_O's_metals": "Ga at 1.87 Å (5 O), Zn at 2.08 Å (5 O), Zn at 2.15 Å (5 O)", "Bader_charge_e": 0.6}], "atoms_within_3.5_Å_of_the_moving_H_xyz": "H 0.00 0.00 0.00; O 0.30 0.92 -0.28; O -0.26 -1.55 -0.19; Zn 0.03 -0.13 -2.05; Ga -1.34 1.82 -0.16; Ga 0.13 -1.58 1.64; Zn 1.12 1.68 1.57; O 1.05 -0.20 2.43; Zn 2.68 0.04 -0.38; O -1.65 1.08 -1.99; O -0.85 2.11 1.83; O -2.78 0.81 0.49; O 2.08 -0.12 -2.18; O 2.74 1.62 0.60; Zn -1.56 -3.00 -0.05", "imaginary_wavenumber_cm⁻¹": 89, "over_the_lowest_site_eV": {"r²SCAN": 1.07, "HSE06": 0.99, "DD-PBE0": 0.99, "HISS": 1.0, "HSE06, relaxed": 0.99}, "prefactor_from_r²SCAN's_lowest_site_THz": {"100 °C": 1.2, "200 °C": 1.4, "300 °C": 1.5, "400 °C": 1.5}, "share_of_the_network's_resistance_in_r²SCAN": {"100 °C": "1%", "400 °C": "2%"}, "sets_the_barrier_in": ["r²SCAN", "HSE06", "HSE06, relaxed"]}], "long-range_barrier_eV": {"r²SCAN": 1.07, "HSE06": 0.99, "DD-PBE0": 1.03, "HISS": 1.15, "HSE06, relaxed": 0.99}, "its_range_across_methods": {"eV": 0.16, "percent_of_their_mean": 15}, "that_barrier_plus_the_lowest_site's_formation_energy_eV": {"r²SCAN": -0.15, "HSE06": -0.03, "DD-PBE0": 0.39, "HISS": 0.32, "HSE06, relaxed": 0.02}, "level_(+1/−1)_between_the_lowest_forms,_with_H⁻_alone_at_−1,_from_the_conduction_edge_eV": {"r²SCAN": 0.81, "HSE06": 0.61, "DD-PBE0": 0.2, "HISS": 0.27, "HSE06, relaxed": 0.56}, "that_level_with_the_lower_of_H⁻_and_a_hydroxyl_beside_two_trapped_electrons_eV": {"r²SCAN": 0.21, "HSE06": -0.02, "DD-PBE0": -0.44, "HISS": -0.36, "HSE06, relaxed": -0.07}, "methods_agree_on_that_one's_sign": false, "diffusivity": {"100 °C": {"log10_of_D_in_cm²/s": {"r²SCAN": -15.0, "HSE06, relaxed": -14.1}, "range_in_decades": 1.0, "log10_of_D_at_the_edge": {"r²SCAN": -15.0, "HSE06": -14.2}, "proton's_over_deuteron's_in_r²SCAN": 2.7}, "200 °C": {"log10_of_D_in_cm²/s": {"r²SCAN": -12.3, "HSE06": -11.5, "DD-PBE0": -11.5, "HISS": -11.8, "HSE06, relaxed": -11.6}, "range_in_decades": 0.8, "log10_of_D_at_the_edge": {"r²SCAN": -12.3, "HSE06": -11.6}, "proton's_over_deuteron's_in_r²SCAN": 2.0}, "300 °C": {"log10_of_D_in_cm²/s": {"r²SCAN": -10.5, "HSE06": -9.9, "DD-PBE0": -9.9, "HISS": -9.9, "HSE06, relaxed": -9.9}, "range_in_decades": 0.6, "log10_of_D_at_the_edge": {"r²SCAN": -10.5}, "proton's_over_deuteron's_in_r²SCAN": 1.7}, "400 °C": {"log10_of_D_in_cm²/s": {"r²SCAN": -9.3, "HSE06": -8.8, "DD-PBE0": -8.7, "HISS": -8.7, "HSE06, relaxed": -8.8}, "range_in_decades": 0.6, "log10_of_D_at_the_edge": {"r²SCAN": -9.3, "HSE06": -8.8, "HSE06, relaxed": -8.9}, "proton's_over_deuteron's_in_r²SCAN": 1.5}}, "Arrhenius_fit_of_D": {"activation_energy_eV": {"r²SCAN": 0.96, "HSE06": 0.87, "DD-PBE0": 0.87, "HISS": 1.02, "HSE06, relaxed": 0.88}, "log10_of_D0_in_cm²/s": {"r²SCAN": -2.1, "HSE06": -2.2, "DD-PBE0": -2.2, "HISS": -1.0, "HSE06, relaxed": -2.2}}, "notes": ["The defect was undone at 78 minima of charge +1, and the film gained under 0.05 eV at each.", "The last stage ended with some hops still worth trying."], "run_times": ["rough r²SCAN relaxations of a search, in our DFT code, 78 runs (168 atoms): 34 to 426 s each on 4 vCPUs (AMD EPYC, Intel Xeon).", "rough r²SCAN searches for saddles, from guesses or nudged elastic bands, with their descents, in our DFT code, 120 runs (169 atoms): 533 to 4,076 s each on 4 vCPUs (AMD EPYC, Intel Xeon).", "rough r²SCAN nudged elastic bands with twice the images, and their saddles and descents, in our DFT code, 8 runs (169 atoms): 536 to 1,439 s each on 8 vCPUs (AMD EPYC, Intel Xeon).", "rough r²SCAN searches for saddles, from guesses or nudged elastic bands, with their descents, in our DFT code, 40 runs (169 atoms): 54 to 949 s each on 8 vCPUs (AMD EPYC, Intel Xeon).", "rough r²SCAN relaxations of a search, in our DFT code, 6 runs (168 atoms): 31 to 108 s each on 8 vCPUs (AMD EPYC, Intel Xeon).", "r²SCAN relaxation and single point, in our DFT code, 7 runs (169 atoms): 13 to 21 s each on one H200.", "single points in HSE06, DD-PBE0, HISS, with the search for lower states, in our DFT code, 17 runs (169 atoms): 37 to 61 s each on one H200.", "HSE06 relaxation and single point, in our DFT code, 7 runs (169 atoms): 24 to 34 s each on one H200.", "the whole cell's rough r²SCAN force constants, by finite differences, in our DFT code, 8 runs (169 atoms): 133 to 186 s each on one H100.", "the whole cell's rough r²SCAN force constants, by finite differences, in our DFT code, 17 runs (169 atoms): 118 to 171 s each on one H200.", "r²SCAN saddle search and single point, in our DFT code, 10 runs (169 atoms): 13 to 23 s each on one H200.", "HSE06 saddle search and single point, in our DFT code, 11 runs (169 atoms): 28 to 77 s each on one H200.", "r²SCAN saddle search and single point, in our DFT code (169 atoms): 16 s on one H100.", "single points in HSE06, DD-PBE0, HISS, with the search for lower states, in our DFT code, 8 runs (169 atoms): 39 to 54 s each on one H100.", "the molecule H₂ in each method, in our DFT code (2 atoms): 52 s on one H200.", "r²SCAN saddle search and single point, in our DFT code, 7 runs (169 atoms): 212 to 442 s each on 8 vCPUs (AMD EPYC, Intel Xeon).", "HSE06 saddle search and single point, in our DFT code, 7 runs (169 atoms): 31 to 35 s each on one H100."]}